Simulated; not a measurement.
{"formula": "Ac2Al3Si", "space_group": "Pmm2", "property": "Bader charges", "method": {"name": "r²SCAN, with Bader's analysis of the density", "program": "our DFT code", "known_error": "In our tests on over 100 crystals, our DFT code's and VASP's mean charges of an element differed by 0.01 e in the median, and by about 0.3 e at most, in perchlorates, where our DFT code's match a calculation with all the electrons."}, "notes": ["A Bader charge is not an oxidation state: in a salt it's usually smaller, and in an alloy it also counts how the atoms share the space.", "Our own script averages the atoms' charges, and gives any maximum of the density on a bond between two like atoms of a non-metal or metalloid to those atoms.", "Electrons between the atoms, as in an electride, count as an atom's unless the density has a maximum there.", "The values leave out spin–orbit coupling."], "caution": "Some of these results are doubtful; see the notes after them.", "values": {"mean_charges_e": {"Ac": 1.5, "Al": null, "Si": -2.34}, "mean_basin_volumes_Å3": {"Ac": 28.4, "Al": 21.9, "Si": 34.3}, "electrons_outside_the_atoms_per_formula_unit": null}, "structure": {"cell": {"a": 4.407, "b": 4.746, "c": 7.622}, "sites": [["Ac", "1a", 0, 0, 0], ["Ac", "1c", 0.5, 0, 0.4877], ["Al", "1b", 0, 0.5, 0.3247], ["Al", "1b", 0, 0.5, 0.6637], ["Al", "1d", 0.5, 0.5, 0.8317], ["Si", "1d", 0.5, 0.5, 0.1592]], "relaxed_in": "r²SCAN", "starting_structure": "a calculated one from the Alexandria database"}, "ground_state": {"method": "r²SCAN", "program": "our DFT code", "energy_above_hull_meV_per_atom": 0, "magnetic_order": "none"}, "notes_on_the_results": {"notes": ["The density has maxima away from the nuclei, whose 0.45 electrons per formula unit belong to no atom.", "Some are so faint that a small change of the density could remove them. Al has −0.07 e with them and about −0.22 without, so its charge is not settled."]}, "run_times": {"this_property": ["Our DFT code, r²SCAN single point with Bader charges (6 atoms, 560 k-points): 22 s on 4 vCPUs (AMD EPYC)."]}}